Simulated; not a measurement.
{"formula": "Cs3Bi2I6Cl3", "space_group": "P-3m1", "property": "the gap and the moments in a hybrid functional", "method": {"name": "a hybrid functional, starting from the crystal as relaxed in r²SCAN+rVV10", "program": "dft", "settings": {"hybrid": "B3LYP"}, "run_in": "B3LYP", "as_run": ["The DFT code calculated the crystal as relaxed in r²SCAN+rVV10, with no atom moved, in B3LYP, which has 20% exact exchange at every range, with parameters fitted to molecules."], "in_general": "Bands and any moments are made self-consistent in the hybrid from the ground state's magnetic order, with atoms held and without spin–orbit coupling. The less a crystal screens, the more exact exchange it needs. In our tests against 125 nonmagnetic solids' measured gaps, HSE06 was mostly nearer where PBE0 gave under 5 eV, which averaged 0.5 too wide. PBE0 was nearer above. Beyond 6.5 eV both fell short. The DFT code gives the levels and the moments, and our own scripts find the band edges among them.", "caveats": ["Spin–orbit coupling, which is left out, may narrow this gap. In our tests on 266 insulators with bismuth, pooled over methods from PBE and r²SCAN to hybrids and G₀W₀, it took 0.45 eV off the gap in the median, and up to 1.7."]}, "notes": ["The DFT code calculated the crystal as relaxed in r²SCAN+rVV10, with no atom moved, in B3LYP, which has 20% exact exchange at every range, with parameters fitted to molecules."], "structure": {"cell": {"a": 8.231, "c": 9.941}, "sites": [["Cs", "1a", 0, 0, 0], ["Cs", "2d", "1/3", "2/3", 0.3148], ["Bi", "2d", "1/3", "2/3", 0.8353], ["I", "6i", 0.163, 0.837, 0.67], ["Cl", "3e", 0.5, 0, 0]], "relaxed_in": "r²SCAN+rVV10", "starting_structure": "a calculated one, made by putting other elements into a structure from the Materials Project or the Crystallography Open Database and relaxing it with the learned potential PET-OMat"}, "values": {"band_gap_by_B3LYP_in_eV": 3.04}, "notes_on_the_results": {"notes": ["Band gap (B3LYP): 3.04 eV, indirect, from a point near k = (0.12, 0.08, 0) to Γ. At their nearest, the two edges' k-points lie 0.15 Å⁻¹ apart. The least direct gap is 3.07 eV, at Γ. Spin–orbit coupling, which is left out, may narrow this gap. In our tests on 266 insulators with bismuth, pooled over methods from PBE and r²SCAN to hybrids and G₀W₀, it took 0.45 eV off the gap in the median, and up to 1.7. r²SCAN+rVV10's own gap is 2.26 eV, and its least direct gap is 2.29 eV. Here k is in the reciprocal axes of the conventional cell."]}, "run_times": {"this_calculation": ["B3LYP single point with band energies (14 atoms, 18 k-points, bands at 4 k-points): 34 s on 16 vCPUs (AMD EPYC)."]}}